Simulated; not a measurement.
{"formula": "SrZnP14", "space_group": "Pnma", "property": "refractive index and optical absorption", "method": {"name": "r²SCAN by independent particles, moved to HSE06's gap, without excitons, local fields, phonons or spin–orbit coupling", "program": "dft", "known_error": "In our tests on 54 crystals with direct gaps over 1.2 eV, it missed the refractive index measured below the gap by 3% on average, while Abbe numbers were about a quarter too high, and absorption near the edge was often only half the measured."}, "notes": ["The onsets share the error of HSE06's gap. In our tests on 150 semiconductors to which it gave 1 to 4 eV, HSE06 missed the measured gap by 0.3 eV on average, and was up to about 1 eV too narrow in ionic ones.", "Coordinates of k are in the reciprocal axes of the conventional cell.", "The remaining notes are on the crystal's structure and ground state.", "The gap in r²SCAN is typically 20 to 30% too narrow, by our tests."], "caution": "Some of these results are doubtful; see the notes after them.", "values": {"refractive_index_at_long_wavelengths": 3.07, "electronic_permittivity": 9.42, "refractive_index_at_589_nm": 3.54, "refractive_index_at_589_nm_by_polarisation": {"along a": 3.42, "along b": 3.6, "along c": 3.59}, "birefringence_at_long_wavelengths": 0.163, "birefringence_at_589_nm": 0.176, "abbe_number": null, "onset_of_direct_absorption_at_1_per_μm_eV": 2.0, "onset_above_band_gap_eV": 0.19, "onset_of_direct_absorption_at_10_per_μm_eV": 2.54, "direct_absorption_at_589_nm_per_μm": 1.3, "efficiency_of_an_ideal_solar_cell_0.5_μm_thick_by_direct_absorption_percent": 19.3}, "structure": {"cell": {"a": 12.777, "b": 9.857, "c": 10.606}, "sites": [["Sr", "4c", 0.1969, 0.25, 0.0557], ["Zn", "4c", 0.3223, 0.25, 0.4951], ["P", "4c", 0.0602, 0.25, 0.7226], ["P", "4c", 0.1798, 0.25, 0.3478], ["P", "4c", 0.4177, 0.25, 0.8988], ["P", "4c", 0.4712, 0.25, 0.3506], ["P", "8d", 0.0283, 0.0783, 0.851], ["P", "8d", 0.0652, 0.5865, 0.7157], ["P", "8d", 0.0792, 0.0819, 0.4142], ["P", "8d", 0.1415, 0.5563, 0.1266], ["P", "8d", 0.1765, 0.5796, 0.3273]], "relaxed_in": "r²SCAN", "starting_structure": "a guess, made by putting other elements into another crystal's structure, and relaxing or resizing it with learned potentials"}, "ground_state": {"method": "r²SCAN", "program": "dft", "energy_above_hull_meV_per_atom": 0, "magnetic_order": "none"}, "notes_on_the_results": {"notes": ["Every transition is moved up by 0.47 eV, which makes the least direct gap 1.93 eV, as in HSE06. The band gap in HSE06 is 1.80 eV, and without phonons nothing is absorbed between the two. The calculated cell is nearly 3 copies of a smaller one, whose bands it folds together, so the least direct gap here may be an indirect gap of that smaller cell.", "The transition across r²SCAN's least direct gap, at a point near k = (0, 0, 0.17) in this cell's folded zone, is forbidden or nearly so: its Kane energy 2|p|²/m is under 0.01 eV. The first transition at that point whose mean Kane energy is 1 eV or more lies 1.32 eV higher.", "Some polarisation reaches 1 per μm at 1.97 eV, and at 2.17 eV all of them do, a spread of 0.20 eV. By axis, it is first reached at 2.10 eV along a, 2.17 eV along b and 1.97 eV along c.", "Up to 9 eV, the mean ε₂, smoothed by 0.1 eV, has a peak of 17 at 5.5 eV.", "Light of 589 nm lies above the direct gap, so the index there is the real part of a complex one, which we haven't tested and which can change fast with the wavelength. The mean index rises by 0.4296 from 656 to 486 nm, for an Abbe number of 5.9, which doesn't count, since the crystal absorbs at or near those wavelengths.", "Sunlight (AM1.5G) offers 19.5 mA/cm² above the band gap of 1.80 eV, of which a film 500 nm thick on a mirror, with no reflection at its front, absorbs 14.0 by direct transitions. With only the radiative loss of a perfect absorber with that gap, a film's efficiency would be 19.3%."]}, "run_times": {"this_property": ["HSE06 single point with band energies (64 atoms, 4 k-points, bands at 9 k-points): 76 s on 32 vCPUs (Intel Xeon).", "r²SCAN single point with independent-particle optics (64 atoms, 3×3×3 k-mesh, 456 bands, k·p interpolation between the k-points): 1.8 min on 16 vCPUs (Intel Xeon).", "r²SCAN single point with independent-particle optics (64 atoms, 3×3×3 k-mesh, 1 k-point for the optics, 109 empty bands): 39 s on 16 vCPUs (Intel Xeon).", "Together these used 79 vCPU-minutes."]}}